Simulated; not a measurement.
{"formula": "Mg0.5Zn0.5WO4", "space_group": "P2/c", "property": "random alloy", "of": {"alloy": "Mg1-xZnxWO4", "x": 0.5}, "method": {"name": "r²SCAN on a special quasirandom cell of 120 atoms, at 0 K and without the entropy of mixing; the gap is HSE06's without spin–orbit coupling, self-consistent on one k-point, plus what a dense mesh adds in the end members, and with degenerate band edges averaged", "program": "The DFT code, and icet 4.0 for the arrangement", "known_error": "In our tests on 35 oxides of early transition metals to which it gave over 4 eV, HSE06's gap was always wider than the measured one, mostly an edge of absorption, by 1.0 eV on average; in 15 alloys, mostly of tetrahedral semiconductors, its bowing was 0.2 eV off on average."}, "notes": ["A point with no name holds a band edge of an end member, and in the alloy may lie on a valley's slope.", "In our tests two codes' mixing energies differed by up to 1.3 meV per atom, which here would be 0.03 eV in the interaction parameter.", "The distances are means over each shared site's 6 nearest atoms.", "The formation energy is relative to hcp Mg, hcp Zn, bcc W and O₂ molecules.", "Coordinates of k are in the reciprocal axes of the conventional cell."], "values": {"band_gap_eV": 4.62, "band_gap_with_spin_orbit_eV": 4.61, "gap_type": "indirect", "valence_top_at": "near k = (0.31, 0, −0.3)", "conduction_bottom_at": "zone-boundary point k = (0, 0.5, 0)", "least_direct_gap_eV": 4.68, "gaps_to_the_conduction_edge_at_other_points_eV": {"near k = (0.26, 0.36, −0.25)": 4.86, "Γ": 4.97, "near k = (0.4, 0.29, 0.11)": 4.99}, "bowing_at_this_x_eV": 0.14, "end_members_gaps_in_this_structure_eV": {"MgWO4": 4.87, "ZnWO4": 4.41}, "mixing_energy_meV_per_atom": -0.3, "interaction_parameter_eV_per_shared_site": -0.007, "formation_energy_eV_per_atom": -2.398, "density_g_per_cm3": 7.4, "volume_Å3_per_atom": 10.94, "volume_above_vegards_law_percent": 0.0, "mean_nearest_neighbour_distances_Å": {"Mg–O": 2.09, "Zn–O": 2.11}}, "structure": {"cell": {"a": 4.681, "b": 5.705, "c": 4.918, "beta": 90.5}, "sites": [[{"Mg": 0.5, "Zn": 0.5}, "2e", 0, 0.1754, 0.25], ["W", "2f", 0.5, 0.6829, 0.25], ["O", "4g", 0.2435, 0.1234, 0.5984], ["O", "4g", 0.2837, 0.3932, 0.0636]], "relaxed_in": "r²SCAN", "starting_structure": "one between the relaxed MgWO4 and ZnWO4, both begun in the structure of MgWO4, which is a measured one from the Crystallography Open Database"}, "ground_state": {"method": "r²SCAN", "program": "dft", "energy_above_hull_meV_per_atom": 0}, "notes_on_the_results": {"notes": ["The structure is the supercell's average, in MgWO4's symmetry, and the atoms lie up to 0.04 Å from its sites. A learned potential took the relaxation's first steps, and DFT finished it."]}, "run_times": {"this_property": ["r²SCAN single point, 3 runs (12 atoms): from 8 s (300 k-points) to 19 s (72 k-points, spin-polarised) on 4 vCPUs, summing to 39 s.", "r²SCAN relaxation (12 atoms, 72 k-points, 7 steps): 10 s on 4 vCPUs (Intel Xeon 6975P-C).", "r²SCAN single point with band energies, 3 runs (12 atoms, 72 k-points): from 5 s (bands at 30 k-points) to 30 s (bands at 163 k-points) on 4 vCPUs, summing to 40 s.", "r²SCAN+SOC single point with band energies (12 atoms, 48 k-points, bands at 14 k-points): 18 s on 4 vCPUs (Intel Xeon Platinum 8488C).", "The learned potential PET-MAD, first guess at the structure, which DFT may not use (12 atoms): 11 s on 4 vCPUs (AMD EPYC).", "r²SCAN single point, 4 runs (12 atoms): from 7 s (80 k-points) to 13 s (72 k-points, spin-polarised) on 4 vCPUs (AMD EPYC), summing to 39 s.", "r²SCAN relaxation (12 atoms, 72 k-points, 7 steps): 11 s on 4 vCPUs (AMD EPYC).", "r²SCAN relaxation (120 atoms, 2×2×2 k-mesh, 5 steps): 89 s on 16 vCPUs (AMD EPYC).", "r²SCAN single point with band energies, 2 runs: 7 s (12 atoms, 72 k-points, bands at 139 k-points) and 55 s (120 atoms, 1 k-point, bands at 12 k-points) on 16 vCPUs (AMD EPYC).", "r²SCAN single point with band energies, 4 runs (12 atoms): from 6 s (72 k-points, bands at 15 k-points) to 8 s (72 k-points, bands at 49 k-points) on 4 vCPUs (AMD EPYC), summing to 26 s.", "The learned potential PET-MAD, relaxations of the shaken end members, with the choice of their supercell (120 atoms): 54 s on 4 vCPUs (Intel Xeon).", "HSE06 single point with band energies, 4 runs (12 atoms, bands at 9 k-points): from 12 s (48 k-points) to 15 s (10 k-points) on 16 vCPUs (AMD EPYC), summing to 55 s.", "icet and the learned potential PET-MAD, search for a special quasirandom structure, and its relaxation to start DFT from (120 atoms): 81 s on 4 vCPUs (Intel Xeon).", "r²SCAN+SOC single point with band energies, 2 runs (12 atoms, 10 k-points, bands at 9 k-points): 11 to 12 s each on 4 vCPUs (AMD EPYC).", "HSE06 single point with unfolded bands (120 atoms, 1 k-point, bands at 9 k-points): 61 min on 16 vCPUs (AMD EPYC).", "Together these used 17 vCPU-hours.", "Of these, the runs added for a random alloy's supercell (methods run: r²SCAN, a learned potential, HSE06, r²SCAN+SOC) used 17 vCPU-hours.", "A calculation may also rest on runs that weren't added for it.", "Its runs, timed or not, include those on its pure end members."]}}